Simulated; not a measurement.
{"formula": "CH3O3PPb", "space_group": "R-3", "property": "relaxed structure and formation energy", "method": {"name": "r²SCAN+rVV10", "program": "dft", "known_error": "On molecular and organic crystals with hydrogen in our tests, none with a Hubbard U, it put 14 formation energies 0.1 eV per atom below their measured enthalpies, and made volumes 5% too small, on average. Its competing phases and elements may have used any of our builds. Put on one zero, their energies agreed within 0.13 meV per atom in nine of ten, but about one magnetic run in fifty ended in another state."}, "notes": ["A learned potential took the relaxation's first steps, and DFT finished it. No distortion of lower symmetry was looked for, except any that an order of spins or orbitals brings, so the crystal may be unstable against one.", "The values with spin–orbit coupling rest on a further run, with no atom moved. All the others leave it out. In our tests on four compounds of Pb, formation energies lay 0.12 eV per atom below measured enthalpies on average without the coupling, and 0.03 below with it.", "The hull is built from a list of measured and predicted phases of these elements, in the same method. Most of those were relaxed by a learned potential and then loosely by DFT, which in a few left the potential's cell as it was.", "Without spin–orbit coupling, which lowers free atoms of Tl, Pb, Bi and Po, the cohesive energy is too high.", "The formation energy leaves out zero-point energy, which matters with so much hydrogen.", "The groups are judged by their atoms' distances, and leave out bonds to metals.", "A label such as H1 counts that element's sites, in the structure's order.", "Our list of phases has no other structure of this formula, so none was compared.", "The gap in r²SCAN+rVV10 is typically 20 to 30% too narrow, by our tests.", "With spin–orbit coupling a gap in r²SCAN+rVV10 is usually too narrow, so it needn't be nearer the real one than the gap without."], "caution": "Some of these results are doubtful; see the notes after them.", "structure": {"cell": {"a": 19.504, "c": 6.89}, "sites": [["Pb", "18f", 0.0479, 0.4455, 0.3621], ["H", "18f", 0.0193, 0.1507, 0.3415], ["H", "18f", 0.0795, 0.1616, 0.136], ["H", "18f", 0.0919, 0.8759, 0.3504], ["C", "18f", 0.0715, 0.1923, 0.2585], ["P", "18f", 0.0601, 0.4536, 0.8379], ["O", "18f", 0.0169, 0.7641, 0.9489], ["O", "18f", 0.0137, 0.4056, 0.0149], ["O", "18f", 0.0101, 0.4723, 0.6994]], "relaxed_in": "r²SCAN+rVV10", "before_relaxation": {"source": "a calculated one from the Materials Project", "space_group": "R-3", "cell": {"a": 20.667, "c": 7.008}, "sites": [["Pb", "18f", 0.0377, 0.4387, 0.3556], ["H", "18f", 0.0208, 0.1615, 0.3393], ["H", "18f", 0.0773, 0.1671, 0.1393], ["H", "18f", 0.0989, 0.8791, 0.3492], ["C", "18f", 0.0713, 0.1986, 0.2574], ["P", "18f", 0.0564, 0.4543, 0.8305], ["O", "18f", 0.0085, 0.7575, 0.9575], ["O", "18f", 0.0094, 0.4072, 0.0009], ["O", "18f", 0.0124, 0.4762, 0.691]]}}, "values": {"formation_energy_eV_per_atom": -1.23, "energy_above_hull_meV_per_atom": 22, "cohesive_energy_eV_per_atom": 4.55, "band_gap_eV": 4.6, "gap_is_direct": false, "least_direct_gap_eV": 4.9, "density_g_per_cm3": 3.97, "volume_Å3_per_atom": 14.01, "magnetic_order": "none", "formation_energy_with_spin_orbit_eV_per_atom": -1.194, "band_gap_with_spin_orbit_eV": 4.46, "least_direct_gap_with_spin_orbit_eV": 4.54, "covalent_groups_of_non_metals_per_formula_unit": {"CH3O3P": 1}, "dimensions_of_bonding": 3, "is_polar": false, "nearest_neighbours_Å": {"H–C": 1.09, "P–O": 1.53, "Pb–O": 2.26}, "neighbours": {"Pb": "6 O at 2.26 to 2.81 Å", "H1, H2 and H3": "1 C at 1.09 Å", "C": "3 H at 1.09 Å and 1 P at 1.80 Å", "P": "3 O (2 at 1.53 and 1 at 1.54 Å) and 1 C at 1.80 Å", "O1": "1 P at 1.54 Å and 2 Pb at 2.26 and 2.81 Å", "O2 and O3": "1 P at 1.53 Å and 2 Pb at 2.42 to 2.57 Å"}, "shortest_distances_of_other_pairs_Å": {"Pb–Pb": 3.95}, "lowest_mixture_of_other_formulas": [{"formula": "Pb2P2O7", "space_group": "P-1", "share_of_atoms": 0.524, "formation_energy_eV_per_atom": -2.182, "structure_is_from": "the Materials Project"}, {"formula": "CH4", "space_group": "I-43m", "share_of_atoms": 0.417, "formation_energy_eV_per_atom": -0.258, "structure_is_from": "the Materials Project"}, {"formula": "C", "share_of_atoms": 0.028}, {"formula": "Pb3P2", "space_group": "R-3m", "share_of_atoms": 0.025, "formation_energy_eV_per_atom": -0.034, "structure_is_from": "Alexandria"}, {"formula": "PbP7", "space_group": "P2_1/c", "share_of_atoms": 0.007, "formation_energy_eV_per_atom": -0.044, "structure_is_from": "the Materials Project"}], "energy_above_that_mixture_meV_per_atom": 22}, "notes_on_the_results": {"notes": ["Through its 6 O, Pb shares edges with 3 Pb and 1 P, and corners with 4 P. Through its 1 C and 3 O, P shares an edge with 1 Pb, and corners with 4 Pb.", "The formation energy is relative to fcc Pb, H₂ molecules, graphite, black P (measured enthalpies usually start from red P or else from white P, which lies higher) and O₂ molecules.", "The relaxed crystal is itself among the listed phases, one from the Materials Project, and the Materials Project or the COD lists a sample in its space group.", "No moments survive from a start with parallel spins.", "The band gap is indirect, from the zone-boundary point k = (0, 1, 0.5) to a point near k = (1, 0, 0.14). The least direct gap lies at a point near k = (0.92, −0.17, 0.33). Here k is in the reciprocal axes of the conventional cell.", "Its band edges weren't searched for again with spin–orbit coupling, so its gap with that may be too wide."]}, "run_times": {"relaxation_and_ground_state": ["The learned potential PET-MAD, first guess at the structure, which DFT may not use (54 atoms): 21 s on 4 vCPUs (AMD EPYC).", "r²SCAN+rVV10 single point, 2 runs (54 atoms): 16 s (16 k-points, spin-polarised) and 16 s (54 k-points) on 16 vCPUs (AMD EPYC).", "r²SCAN+rVV10 single point (54 atoms, 7 k-points): 17 s on 4 vCPUs (AMD EPYC).", "r²SCAN+rVV10 relaxation (54 atoms, 16 k-points, 8 steps): 21 s on 16 vCPUs (AMD EPYC).", "r²SCAN+rVV10 single point with band energies, 3 runs (54 atoms, 16 k-points): from 15 s (bands at 19 k-points) to 26 s (bands at 33 k-points) on 16 vCPUs (AMD EPYC), summing to 62 s.", "r²SCAN+rVV10+SOC single point with band energies (54 atoms, 7 k-points, bands at 11 k-points): 32 s on 16 vCPUs (AMD EPYC).", "Together these used 42 vCPU-minutes."]}}